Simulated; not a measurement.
{"formula": "La2ZnO2", "space_group": "I4/mmm", "property": "plasma frequency and Fermi velocity", "method": {"name": "r²SCAN", "program": "The DFT code and BoltzTraP2 26.3.1", "known_error": "In our tests on 28 metals, its plasma frequencies missed the measured ones by 13% in the median and were mostly too high, most of all in the magnets Fe and FeSn, at 1.7 and 2.6 times the measured."}, "notes": ["BoltzTraP2 interpolated the bands from 525 irreducible k-points. The sums over the Fermi surface are at 300 K, without spin–orbit coupling. The plasma frequency is Drude's, unscreened. All electrons are taken to have one mean free path λ, which isn't calculated. Correlations that make electrons heavier are left out."], "structure": {"cell": {"a": 4.151, "c": 12.72}, "sites": [["La", "4e", 0, 0, 0.3431], ["Zn", "2a", 0, 0, 0], ["O", "4d", 0, 0.5, 0.25]], "relaxed_in": "r²SCAN", "starting_structure": "a calculated one from the Alexandria database"}, "values": {"plasma_frequency_eV": 3.39, "rms_fermi_velocity_1e5_m_per_s": 4.37, "resistivity_times_mean_free_path_1e-16_ohm_m2": 22.4, "lowest_plasma_frequency_eV": 1.6, "highest_plasma_frequency_eV": 3.99, "resistivity_times_mean_free_path_along_best_axis_1e-16_ohm_m2": 16.6, "resistivity_times_mean_free_path_along_worst_axis_1e-16_ohm_m2": 76.2}, "ground_state": {"method": "r²SCAN", "program": "dft", "energy_above_hull_meV_per_atom": 92, "magnetic_order": "none"}, "notes_on_the_results": {"notes": ["The plasma frequency is 3.99 eV in the ab plane and 1.60 along c, with a root mean square of 3.39. On their own k-mesh, these sums have 0.50 states per eV and atom at the Fermi level.", "The resistivity times λ is 16.6 × 10⁻¹⁶ Ω m² in the ab plane and 76.2 along c, with a harmonic mean of 22.4."]}, "run_times": {"this_property": ["r²SCAN single point with band energies, 4 runs (5 atoms, 400 k-points): from 14 s (bands at 87 k-points) to 19 s (bands at 320 k-points) on 4 vCPUs (AMD EPYC), summing to 68 s.", "r²SCAN single point with band energies (5 atoms, 400 k-points, bands at 525 k-points): 6 s on 16 vCPUs (AMD EPYC).", "BoltzTraP2, band interpolation and Boltzmann transport, 3 runs (5 atoms, 3 bands): from 4 s (180 irreducible k-points) to 6 s (525 irreducible k-points) on 4 vCPUs (AMD EPYC), summing to 15 s.", "Together these used 7.1 vCPU-minutes."]}}